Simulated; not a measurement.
{"formula": "NiInTe2", "space_group": "I-42d", "property": "relaxed structure and formation energy", "method": {"name": "r²SCAN+rVV10", "program": "dft", "known_error": "On compounds with a large volume per atom in our tests, it missed measured formation enthalpies by 0.06 eV per atom and volumes by 1.7% on average. Its competing phases and elements may have used any of our builds. Put on one zero, their energies agreed within 0.13 meV per atom in nine of ten, but about one magnetic run in fifty ended in another state."}, "notes": ["A learned potential took the relaxation's first steps, and DFT finished it. No distortion of lower symmetry was looked for, except any that an order of spins or orbitals brings, so the crystal may be unstable against one.", "The values with spin–orbit coupling rest on a further run, with no atom moved and the spins started along c. All the others leave it out.", "The hull is built from a list of measured and predicted phases of these elements, in the same method. Most of those were relaxed by a learned potential and then loosely by DFT, which in a few left the potential's cell as it was.", "In our tests the cohesive energies of 22 transition metals missed by 0.4 eV per atom on average, and a compound carries its elements' errors in proportion.", "The states at the Fermi level are averaged over about 0.1 eV.", "The formation energy is relative to ferromagnetic fcc Ni, fcc In and trigonal Te.", "Our list of phases has no other structure of this formula, so none was compared."], "caution": "Some of these results are doubtful; see the notes after them.", "structure": {"cell": {"a": 6.157, "c": 12.063}, "sites": [["Ni", "4a", 0, 0, 0], ["In", "4b", 0, 0, 0.5], ["Te", "8d", 0.1989, 0.25, 0.125]], "relaxed_in": "r²SCAN+rVV10", "before_relaxation": {"source": "a calculated one from the Alexandria database", "space_group": "I-42d", "cell": {"a": 6.228, "c": 12.28}, "sites": [["Ni", "4a", 0, 0, 0], ["In", "4b", 0, 0, 0.5], ["Te", "8d", 0.1937, 0.25, 0.125]]}}, "values": {"formation_energy_eV_per_atom": -0.226, "energy_above_hull_meV_per_atom": 98, "cohesive_energy_eV_per_atom": 3.37, "band_gap_eV": 0.0, "states_at_fermi_level_per_eV_per_atom": 0.53, "unenhanced_sommerfeld_coefficient_mJ_per_K2_per_mol_of_atoms": 1.24, "density_g_per_cm3": 6.23, "volume_Å3_per_atom": 28.58, "magnetic_order": "ferromagnetic", "kind_of_order_is_decided_in_this_method": true, "net_moment_μB_per_formula_unit": 0.63, "formation_energy_with_spin_orbit_eV_per_atom": -0.22, "band_gap_with_spin_orbit_eV": 0.0, "states_at_fermi_level_with_spin_orbit_per_eV_per_atom": 0.55, "dimensions_of_bonding": 3, "is_polar": false, "nearest_neighbours_Å": {"Ni–Te": 2.48, "In–Te": 2.84}, "neighbours": {"Ni": "4 Te at 2.48 Å [NiTe₄ tetrahedron, angles 105 to 112°]", "In": "4 Te at 2.84 Å [InTe₄ tetrahedron, angles 106 to 116°]", "Te": "2 Ni at 2.48 Å (121° apart) and 2 In at 2.84 Å"}, "lowest_mixture_of_other_formulas": [{"formula": "InTe", "space_group": "R3m", "share_of_atoms": 0.5, "formation_energy_eV_per_atom": -0.439, "structure_is_by_analogy": true}, {"formula": "NiTe", "space_group": "R3m", "share_of_atoms": 0.5, "formation_energy_eV_per_atom": -0.208, "structure_is_by_analogy": true}], "energy_above_that_mixture_meV_per_atom": 98}, "notes_on_the_results": {"notes": ["Through its 4 Te, Ni shares corners with 4 Ni (Ni–Te–Ni 121°) and 8 In. Through its 4 Te, In shares corners with 8 Ni and 4 In (In–Te–In 99°).", "DFT often gives a metal weak moments that the real one lacks, so this one's may not be real."]}, "run_times": {"relaxation_and_ground_state": ["The learned potential PET-OMat, first guess at the structure, which DFT may not use (8 atoms): 7 s on 4 vCPUs (AMD EPYC).", "r²SCAN+rVV10 single point, 5 runs (8 atoms): from 9 s (147 k-points, light settings) to 27 s (8×8×8 k-mesh) on 4 vCPUs (AMD EPYC), summing to 86 s.", "r²SCAN+rVV10 single point, 9 runs (spin-polarised): from 13 s (16 atoms, 64 k-points, light settings) to 5.1 min (32 atoms, 128 k-points) on 16 vCPUs (AMD EPYC), summing to 8.2 min.", "r²SCAN+rVV10 relaxation, 4 runs: from 13 s (8 atoms, 200 k-points, 5 steps) to 6.1 min (32 atoms, 54 k-points, spin-polarised, 9 steps) on 16 vCPUs (AMD EPYC), summing to 8.2 min.", "r²SCAN+rVV10 single point (8 atoms, 147 k-points, spin-polarised, light settings): 2.9 min on 4 vCPUs (AMD EPYC).", "r²SCAN+rVV10 single point with band energies (8 atoms, 8×8×8 k-mesh, bands at 112 k-points, spin-polarised): 31 s on 16 vCPUs (AMD EPYC).", "r²SCAN+rVV10 single point with density of states (8 atoms, 75 k-points, 600-point k-mesh for the density of states, spin-polarised): 12 s on 16 vCPUs (AMD EPYC).", "r²SCAN+rVV10+SOC single point with density of states (8 atoms, 75 k-points, 600-point k-mesh for the density of states): 30 s on 16 vCPUs (AMD EPYC).", "Together these used 5.0 vCPU-hours."]}}